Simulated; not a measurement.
{"material": "Zr₂Ga on N-terminated diamond(001)", "family": "contacts to diamond", "design": {"semiconductor": "diamond", "face": "(001)", "contact": "Zr2Ga", "termination": "N"}, "name": "Zr₂Ga on N-terminated diamond(001)", "semiconductor": "diamond", "semiconductor_face": "(001)", "contact": "Zr2Ga", "contact_structure": "relaxed from COD 1524521", "contact_space_group": "I4/mcm", "spin": "none, so any magnetic order is left out", "terminating_element": "N", "segregated_element": null, "method": "Periodic cells of alternating semiconductor and contact, each with two interfaces and its own orientation of the contact, which takes the strain. The learned potential PET-MAD chose each cell's endings and arrangement. Our DFT code then relaxed all but the semiconductor's middle in r²SCAN (PAW, 480 eV). A barrier joins r²SCAN's Fermi level to the bulk's HSE06 band edges through the electrostatic potential in that middle, with spin–orbit coupling in the valence edge. It and the interface energy are means of the cell's two interfaces. The interface energy is against the bulk semiconductor and the strained contact, whose strain energy is the learned potential's, at the chemical potentials given, which are in the middle of any range that is left free, and against the pure element for any added atoms. That with no reservoir has each cell at the potentials that favour it least, of those that the two crystals allow. A relaxation has settled once its forces are under 0.12 eV/Å and the next step promises under 0.03 eV, or once they are under 0.35 eV/Å and two steps have gained under 0.03 eV.", "check_against_measurements": {"summary": "This method failed its comparison with measurements on such contacts. Against published hole barriers of 38 contacts on bare or terminated diamond, it was 0.62 eV off (root mean square), and 0.31 eV too high on average. The difference between two contacts or terminations was 0.66 eV off, which ties with the 0.67 eV of predicting none. Compounds and interface energies are unchecked. That comparison came before terminated faces were made to keep their order, and a rerun of most of those cases was no better. The calculated gap is 5.30 eV, against a measured 5.47 (as quoted by Baumann and Nemanich, Journal of Applied Physics 83, 2072, 1998). So these values are this method's, and aren't known to be a real contact's.", "properties": {}}, "notes": ["every interface is clean and at 0 K; the search lets the outer 3 to 4 Å of each crystal mix, which for a reactive metal can take up most or all of the contact, as that may be only 11 Å thick", "the search is short and can miss the lowest arrangement, and the barriers have no image lowering or band bending", "the k-mesh is shifted to leave out the zone's centre, so states at a band's very edge aren't sampled; a negative barrier means that the Fermi level lies in the band, and its size is rough", "VASP supplied the band edges' small steps from the k-mesh to the true extrema, and the spin–orbit shift", "each face has one terminating atom for each of its outer atoms, and the search favoured arrangements that keep that layer on it under the contact"], "electron_barrier_eV": 3.32, "hole_barrier_eV": 1.98, "hse06_band_gap_eV": 5.3, "interface_energy_J_per_m2": 1.42, "interface_energy_with_no_reservoir_J_per_m2": 1.55, "values_are": "means over the cells", "cells_without_a_result": 0, "barrier_standard_error_eV": 0.43, "barrier_standard_error_is": "from these cells' scatter", "chemical_potentials_against_the_elements_eV": {"C": 0.0, "Zr": -0.4, "Ga": -0.81}, "cells": [{"contact_face": "(001)", "contact_strains_percent": [6.2, 6.2], "area_angstrom2": 50.7, "formula": "C160Ga10N16Zr24", "electron_barrier_eV": 2.89, "hole_barrier_eV": 2.41, "interface_energy_J_per_m2": 1.38, "k_mesh": [4, 4, 1], "largest_force_eV_per_angstrom": 0.235, "relaxation_settled": true, "thickest_mixed_layer_angstrom": 0.0, "contact_atoms": 34, "contact_atoms_over_3.6_angstrom_from_the_semiconductors": 26, "structure_from_the_learned_potential": {"lattice_angstrom": [[5.035, 5.035, 0.0], [-5.035, 5.035, 0.0], [-0.003, 1.247, 35.052]], "species": ["Zr", "Zr", "Zr", "Zr", "Ga", "Ga", "Zr", "Zr", "Zr", "Zr", "N", "N", "N", "N", "N", "N", "N", "N", "C", "C", "C", "C", "C", "C", "C", "C", "C", "C", "C", "C", "C", "C", "C", "C", "C", "C", "C", "C", "C", "C", "C", "C", "C", "C", "C", "C", "C", "C", "C", "C", "C", "C", "C", "C", "C", "C", "C", "C", "C", "C", "C", "C", "C", "C", "C", "C", "C", "C", "C", "C", "C", "C", "C", "C", "C", "C", "C", "C", "C", "C", "C", "C", "C", "C", "C", "C", "C", "C", "C", "C", "C", "C", "C", "C", "C", "C", "C", "C", "C", "C", "C", "C", "C", "C", "C", "C", "C", "C", "C", "C", "C", "C", "C", "C", "C", "C", "C", "C", "C", "C", "C", "C", "C", "C", "C", "C", "C", "C", "C", "C", "C", "C", "C", "C", "C", "C", "C", "C", "C", "C", "C", "C", "C", "C", "C", "C", "C", "C", "C", "C", "C", "C", "C", "C", "C", "C", "C", "C", "C", "C", "C", "C", "C", "C", "C", "C", "C", "C", "C", "C", "C", "C", "C", "C", "C", "C", "C", "C", "N", "N", "N", "N", "N", "N", "N", "N", "Zr", "Zr", "Zr", "Zr", "Ga", "Ga", "Zr", "Zr", "Zr", "Zr", "Ga", "Ga", "Zr", "Zr", "Zr", "Zr", "Ga", "Ga", "Zr", "Zr", "Zr", "Zr", "Ga", "Ga"], "cartesian_positions_angstrom": [[-0.92, 2.525, -13.298], [0.96, 7.558, -13.291], [2.527, 4.099, -13.282], [-2.512, 5.991, -13.279], [0.012, 5.04, -11.889], [0.012, -0.0, -11.89], [0.084, 2.514, -10.253], [-0.073, 7.551, -10.253], [-2.51, 4.953, -10.236], [2.521, 5.115, -10.235], [1.253, 8.79, -8.866], [1.272, 3.782, -8.862], [-1.24, 3.756, -8.866], [3.766, 3.783, -8.865], [-3.76, 6.288, -8.863], [-1.245, 1.28, -8.868], [-1.268, 6.289, -8.862], [1.25, 6.316, -8.865], [3.802, 5.04, -8.011], [-3.795, 5.03, -8.014], [-1.232, 5.031, -8.01], [1.239, 5.04, -8.013], [1.282, 7.553, -8.006], [-1.278, 2.517, -8.009], [1.294, 2.516, -8.004], [-1.282, 7.554, -8.005], [0.002, 7.548, -7.108], [0.006, 5.031, -7.115], [0.005, 0.006, -7.114], [2.522, 5.038, -7.115], [-2.516, 5.029, -7.117], [0.007, 2.521, -7.116], [-2.514, 2.518, -7.111], [-2.513, 7.55, -7.11], [0.007, 8.808, -6.232], [0.005, 3.773, -6.224], [-2.517, 3.774, -6.226], [2.523, 3.773, -6.225], [2.517, 6.297, -6.234], [-0.003, 6.287, -6.226], [-0.0, 1.264, -6.231], [-2.516, 6.292, -6.227], [-1.259, 3.774, -5.335], [1.261, 8.811, -5.336], [3.784, 3.783, -5.34], [1.267, 3.776, -5.337], [-1.263, 6.296, -5.334], [1.256, 1.254, -5.341], [3.775, 6.294, -5.341], [1.267, 6.291, -5.341], [-1.262, 2.518, -4.447], [-3.778, 5.033, -4.448], [1.261, 5.034, -4.448], [-1.257, 5.036, -4.447], [3.777, 5.037, -4.448], [-1.262, 7.556, -4.451], [1.258, 7.55, -4.45], [1.261, 2.515, -4.452], [0.0, 0.0, -3.561], [0.0, 2.518, -3.561], [-2.518, 2.518, -3.561], [-2.518, 5.036, -3.561], [2.518, 2.518, -3.561], [2.518, 5.036, -3.561], [0.0, 5.036, -3.561], [0.0, 7.553, -3.561], [0.0, 1.259, -2.67], [0.0, 3.777, -2.67], [-2.518, 3.777, -2.67], [-2.518, 6.294, -2.67], [2.518, 3.777, -2.67], [2.518, 6.294, -2.67], [0.0, 6.294, -2.67], [0.0, 8.812, -2.67], [-3.777, 3.777, -1.78], [1.259, 1.259, -1.78], [-1.259, 1.259, -1.78], [-1.259, 3.777, -1.78], [-1.259, 6.294, -1.78], [3.777, 3.777, -1.78], [1.259, 3.777, -1.78], [1.259, 6.294, -1.78], [-3.777, 5.036, -0.89], [1.259, 2.518, -0.89], [-1.259, 2.518, -0.89], [-1.259, 5.036, -0.89], [-1.259, 7.553, -0.89], [3.777, 5.036, -0.89], [1.259, 5.036, -0.89], [1.259, 7.553, -0.89], [-2.518, 2.518, 0.0], [-2.518, 5.036, 0.0], [0.0, 0.0, 0.0], [0.0, 2.518, 0.0], [0.0, 5.036, 0.0], [0.0, 7.553, 0.0], [2.518, 2.518, 0.0], [2.518, 5.036, 0.0], [-2.518, 3.777, 0.89], [-2.518, 6.294, 0.89], [0.0, 1.259, 0.89], [0.0, 3.777, 0.89], [0.0, 6.294, 0.89], [0.0, 8.812, 0.89], [2.518, 3.777, 0.89], [2.518, 6.294, 0.89], [-1.259, 1.259, 1.78], [-1.259, 3.777, 1.78], [-3.777, 3.777, 1.78], [1.259, 1.259, 1.78], [1.259, 3.777, 1.78], [1.259, 6.294, 1.78], [-1.259, 6.294, 1.78], [3.777, 3.777, 1.78], [-1.259, 2.518, 2.67], [-1.259, 5.036, 2.67], [-3.777, 5.036, 2.67], [1.259, 2.518, 2.67], [1.259, 5.036, 2.67], [1.259, 7.553, 2.67], [-1.259, 7.553, 2.67], [3.777, 5.036, 2.67], [0.0, 0.0, 3.561], [0.0, 2.518, 3.561], [-2.518, 2.518, 3.561], [-2.518, 5.036, 3.561], [2.518, 2.518, 3.561], [2.518, 5.036, 3.561], [0.0, 5.036, 3.561], [0.0, 7.553, 3.561], [-2.515, 6.294, 4.45], [0.006, 8.81, 4.452], [2.516, 6.294, 4.451], [-2.516, 3.776, 4.449], [-0.006, 3.779, 4.449], [0.004, 1.26, 4.448], [-0.004, 6.295, 4.447], [2.515, 3.777, 4.448], [-1.257, 6.294, 5.341], [-1.259, 8.812, 5.331], [1.261, 1.26, 5.339], [3.779, 6.284, 5.332], [1.256, 3.782, 5.335], [1.264, 8.81, 5.341], [-1.262, 3.775, 5.342], [1.254, 6.286, 5.336], [3.778, 5.031, 6.23], [-1.262, 2.508, 6.221], [1.261, 7.546, 6.223], [-1.261, 7.557, 6.226], [-3.773, 5.036, 6.227], [-1.26, 5.035, 6.232], [1.254, 2.522, 6.222], [1.255, 5.034, 6.236], [-2.521, 7.553, 7.111], [-0.006, 2.512, 7.114], [-0.005, 5.033, 7.126], [2.518, 7.547, 7.115], [2.518, 5.033, 7.118], [-2.517, 5.039, 7.12], [0.001, 7.554, 7.113], [5.04, 5.028, 7.119], [2.516, 3.773, 7.996], [-2.517, 3.774, 7.996], [-0.002, 6.297, 8.006], [-0.003, 1.256, 8.004], [0.001, 8.808, 8.006], [-0.002, 3.77, 8.004], [-2.521, 6.305, 8.009], [2.516, 6.289, 8.008], [-3.746, 3.776, 8.893], [-1.289, 3.776, 8.893], [3.75, 3.773, 8.897], [1.283, 3.774, 8.897], [1.233, 6.287, 8.905], [-1.235, 6.294, 8.904], [1.231, 1.261, 8.905], [-1.236, 1.253, 8.904], [-1.272, 5.036, 9.755], [-3.767, 5.038, 9.756], [-1.252, 7.572, 9.754], [1.271, 7.548, 9.753], [-1.274, 2.513, 9.752], [1.251, 2.539, 9.756], [3.784, 5.01, 9.755], [1.252, 5.01, 9.757], [-2.518, 6.368, 11.131], [2.518, 6.209, 11.135], [0.076, 8.805, 11.146], [-0.077, 3.768, 11.147], [0.008, 1.259, 12.784], [0.001, 6.295, 12.783], [2.518, 7.24, 14.187], [-2.513, 5.356, 14.193], [0.95, 3.779, 14.2], [-0.926, 8.816, 14.206], [0.006, 1.266, 15.338], [0.008, 6.294, 15.338], [-0.975, 3.777, 16.676], [0.994, 8.81, 16.675], [-2.513, 7.275, 16.675], [2.526, 5.317, 16.675], [0.01, 6.295, 17.976], [0.01, 1.258, 17.977], [-0.974, 8.812, 19.282], [0.995, 3.774, 19.282], [2.522, 7.271, 19.284], [-2.51, 5.313, 19.285], [0.01, 1.253, 20.61], [0.007, 6.295, 20.611]]}, "structure_relaxed_in_r2scan": {"lattice_angstrom": [[5.035, 5.035, 0.0], [-5.035, 5.035, 0.0], [0.001, 1.259, 34.804]], "species": ["Zr", "Zr", "Zr", "Zr", "Ga", "Ga", "Zr", "Zr", "Zr", "Zr", "N", "N", "N", "N", "N", "N", "N", "N", "C", "C", "C", "C", "C", "C", "C", "C", "C", "C", "C", "C", "C", "C", "C", "C", "C", "C", "C", "C", "C", "C", "C", "C", "C", "C", "C", "C", "C", "C", "C", "C", "C", "C", "C", "C", "C", "C", "C", "C", "C", "C", "C", "C", "C", "C", "C", "C", "C", "C", "C", "C", "C", "C", "C", "C", "C", "C", "C", "C", "C", "C", "C", "C", "C", "C", "C", "C", "C", "C", "C", "C", "C", "C", "C", "C", "C", "C", "C", "C", "C", "C", "C", "C", "C", "C", "C", "C", "C", "C", "C", "C", "C", "C", "C", "C", "C", "C", "C", "C", "C", "C", "C", "C", "C", "C", "C", "C", "C", "C", "C", "C", "C", "C", "C", "C", "C", "C", "C", "C", "C", "C", "C", "C", "C", "C", "C", "C", "C", "C", "C", "C", "C", "C", "C", "C", "C", "C", "C", "C", "C", "C", "C", "C", "C", "C", "C", "C", "C", "C", "C", "C", "C", "C", "C", "C", "C", "C", "C", "C", "N", "N", "N", "N", "N", "N", "N", "N", "Zr", "Zr", "Zr", "Zr", "Ga", "Ga", "Zr", "Zr", "Zr", "Zr", "Ga", "Ga", "Zr", "Zr", "Zr", "Zr", "Ga", "Ga", "Zr", "Zr", "Zr", "Zr", "Ga", "Ga"], "cartesian_positions_angstrom": [[-0.965, 2.518, -13.269], [0.97, 7.553, -13.268], [2.519, 4.043, -13.254], [-2.516, 6.027, -13.254], [0.001, 5.035, -11.869], [0.001, -0.0, -11.869], [0.055, 2.518, -10.248], [-0.052, 7.553, -10.249], [-2.517, 4.966, -10.268], [2.519, 5.103, -10.268], [1.256, 8.798, -8.875], [1.268, 3.78, -8.873], [-1.254, 3.763, -8.875], [3.77, 3.78, -8.873], [-3.768, 6.29, -8.874], [-1.253, 1.271, -8.877], [-1.265, 6.29, -8.874], [1.256, 6.307, -8.877], [3.809, 5.037, -8.018], [-3.807, 5.034, -8.019], [-1.228, 5.034, -8.018], [1.231, 5.037, -8.018], [1.289, 7.552, -8.014], [-1.288, 2.516, -8.015], [1.298, 2.517, -8.012], [-1.294, 7.552, -8.013], [-0.001, 7.552, -7.125], [0.002, 5.031, -7.117], [0.001, -0.001, -7.116], [2.52, 5.038, -7.128], [-2.517, 5.026, -7.129], [0.003, 2.521, -7.128], [-2.517, 2.52, -7.111], [-2.515, 7.553, -7.109], [-0.002, 8.811, -6.232], [0.002, 3.776, -6.228], [-2.517, 3.776, -6.227], [2.515, 3.778, -6.231], [2.522, 6.295, -6.233], [0.0, 6.291, -6.235], [0.003, 1.261, -6.236], [-2.518, 6.288, -6.235], [-1.258, 3.777, -5.336], [1.258, 8.81, -5.34], [3.774, 3.777, -5.341], [1.259, 3.778, -5.336], [-1.259, 6.296, -5.344], [1.26, 1.256, -5.342], [3.78, 6.293, -5.342], [1.261, 6.296, -5.345], [-1.259, 2.515, -4.451], [-3.778, 5.034, -4.451], [1.258, 5.04, -4.451], [-1.258, 5.039, -4.451], [3.777, 5.035, -4.451], [-1.26, 7.553, -4.451], [1.259, 7.551, -4.451], [1.26, 2.515, -4.451], [0.0, 0.0, -3.561], [0.0, 2.518, -3.561], [-2.518, 2.518, -3.561], [-2.518, 5.036, -3.561], [2.518, 2.518, -3.561], [2.518, 5.036, -3.561], [0.0, 5.036, -3.561], [0.0, 7.553, -3.561], [0.0, 1.259, -2.67], [0.0, 3.777, -2.67], [-2.518, 3.777, -2.67], [-2.518, 6.294, -2.67], [2.518, 3.777, -2.67], [2.518, 6.294, -2.67], [0.0, 6.294, -2.67], [0.0, 8.812, -2.67], [-3.777, 3.777, -1.78], [1.259, 1.259, -1.78], [-1.259, 1.259, -1.78], [-1.259, 3.777, -1.78], [-1.259, 6.294, -1.78], [3.777, 3.777, -1.78], [1.259, 3.777, -1.78], [1.259, 6.294, -1.78], [-3.777, 5.036, -0.89], [1.259, 2.518, -0.89], [-1.259, 2.518, -0.89], [-1.259, 5.036, -0.89], [-1.259, 7.553, -0.89], [3.777, 5.036, -0.89], [1.259, 5.036, -0.89], [1.259, 7.553, -0.89], [-2.518, 2.518, 0.0], [-2.518, 5.036, 0.0], [0.0, 0.0, 0.0], [0.0, 2.518, 0.0], [0.0, 5.036, 0.0], [0.0, 7.553, 0.0], [2.518, 2.518, 0.0], [2.518, 5.036, 0.0], [-2.518, 3.777, 0.89], [-2.518, 6.294, 0.89], [0.0, 1.259, 0.89], [0.0, 3.777, 0.89], [0.0, 6.294, 0.89], [0.0, 8.812, 0.89], [2.518, 3.777, 0.89], [2.518, 6.294, 0.89], [-1.259, 1.259, 1.78], [-1.259, 3.777, 1.78], [-3.777, 3.777, 1.78], [1.259, 1.259, 1.78], [1.259, 3.777, 1.78], [1.259, 6.294, 1.78], [-1.259, 6.294, 1.78], [3.777, 3.777, 1.78], [-1.259, 2.518, 2.67], [-1.259, 5.036, 2.67], [-3.777, 5.036, 2.67], [1.259, 2.518, 2.67], [1.259, 5.036, 2.67], [1.259, 7.553, 2.67], [-1.259, 7.553, 2.67], [3.777, 5.036, 2.67], [0.0, 0.0, 3.561], [0.0, 2.518, 3.561], [-2.518, 2.518, 3.561], [-2.518, 5.036, 3.561], [2.518, 2.518, 3.561], [2.518, 5.036, 3.561], [0.0, 5.036, 3.561], [0.0, 7.553, 3.561], [-2.514, 6.295, 4.451], [0.001, 8.812, 4.451], [2.513, 6.294, 4.451], [-2.519, 3.777, 4.45], [0.003, 3.776, 4.451], [-0.001, 1.259, 4.45], [0.004, 6.294, 4.45], [2.518, 3.777, 4.451], [-1.254, 6.291, 5.34], [-1.259, 8.812, 5.341], [1.259, 1.257, 5.338], [3.775, 6.299, 5.338], [1.261, 3.774, 5.343], [1.259, 8.816, 5.343], [-1.259, 3.778, 5.338], [1.258, 6.296, 5.346], [3.776, 5.039, 6.226], [-1.257, 2.52, 6.23], [1.259, 7.557, 6.233], [-1.259, 7.551, 6.227], [-3.778, 5.039, 6.235], [-1.259, 5.034, 6.233], [1.261, 2.514, 6.23], [1.26, 5.034, 6.231], [-2.516, 7.554, 7.121], [0.002, 2.518, 7.122], [0.001, 5.034, 7.123], [2.52, 7.546, 7.121], [2.52, 5.036, 7.121], [-2.518, 5.039, 7.124], [-0.002, 7.554, 7.122], [5.032, 5.034, 7.123], [2.517, 3.777, 8.002], [-2.518, 3.774, 7.996], [-0.001, 6.295, 8.005], [0.001, 1.258, 8.005], [0.005, 8.811, 8.018], [-0.004, 3.776, 8.017], [-2.518, 6.3, 8.019], [2.517, 6.288, 8.021], [-3.736, 3.776, 8.904], [-1.299, 3.776, 8.903], [3.748, 3.777, 8.903], [1.287, 3.777, 8.904], [1.227, 6.292, 8.909], [-1.228, 6.296, 8.908], [1.228, 1.261, 8.909], [-1.227, 1.256, 8.908], [-1.267, 5.04, 9.763], [-3.769, 5.04, 9.764], [-1.254, 7.567, 9.766], [1.266, 7.548, 9.763], [-1.266, 2.513, 9.763], [1.254, 2.531, 9.766], [3.781, 5.022, 9.766], [1.254, 5.022, 9.766], [-2.517, 6.363, 11.156], [2.518, 6.226, 11.156], [0.054, 8.812, 11.139], [-0.054, 3.776, 11.139], [0.001, 1.259, 12.759], [0.001, 6.294, 12.759], [2.52, 7.286, 14.145], [-2.516, 5.302, 14.144], [0.971, 3.776, 14.159], [-0.964, 8.812, 14.161], [0.003, 1.259, 15.27], [0.002, 6.293, 15.27], [-0.976, 3.776, 16.6], [0.982, 8.812, 16.599], [-2.515, 7.265, 16.594], [2.52, 5.323, 16.594], [0.003, 6.294, 17.848], [0.003, 1.258, 17.848], [-0.975, 8.812, 19.095], [0.982, 3.776, 19.096], [2.52, 7.265, 19.1], [-2.515, 5.323, 19.1], [0.003, 1.258, 20.424], [0.003, 6.294, 20.424]]}}, {"contact_face": "(211)", "contact_strains_percent": [6.8, 2.1], "area_angstrom2": 50.7, "formula": "C144Ga10N16Zr20", "electron_barrier_eV": 3.75, "hole_barrier_eV": 1.55, "interface_energy_J_per_m2": 1.46, "k_mesh": [6, 4, 1], "largest_force_eV_per_angstrom": 0.295, "relaxation_settled": true, "thickest_mixed_layer_angstrom": 0.0, "contact_atoms": 30, "contact_atoms_over_3.6_angstrom_from_the_semiconductors": 18, "structure_from_the_learned_potential": {"lattice_angstrom": [[-2.518, 5.035, 0.0], [-7.553, -5.035, 0.0], [-0.971, 2.038, 30.485]], "species": ["Zr", "Zr", "Ga", "Ga", "Ga", "Zr", "Zr", "Zr", "Zr", "N", "N", "N", "N", "N", "N", "N", "N", "C", "C", "C", "C", "C", "C", "C", "C", "C", "C", "C", "C", "C", "C", "C", "C", "C", "C", "C", "C", "C", "C", "C", "C", "C", "C", "C", "C", "C", "C", "C", "C", "C", "C", "C", "C", "C", "C", "C", "C", "C", "C", "C", "C", "C", "C", "C", "C", "C", "C", "C", "C", "C", "C", "C", "C", "C", "C", "C", "C", "C", "C", "C", "C", "C", "C", "C", "C", "C", "C", "C", "C", "C", "C", "C", "C", "C", "C", "C", "C", "C", "C", "C", "C", "C", "C", "C", "C", "C", "C", "C", "C", "C", "C", "C", "C", "C", "C", "C", "C", "C", "C", "C", "C", "C", "C", "C", "C", "C", "C", "C", "C", "C", "C", "C", "C", "C", "C", "C", "C", "C", "C", "C", "C", "C", "C", "C", "C", "C", "C", "C", "C", "C", "C", "C", "C", "C", "C", "C", "C", "C", "C", "C", "C", "N", "N", "N", "N", "N", "N", "N", "N", "Zr", "Zr", "Zr", "Zr", "Ga", "Ga", "Ga", "Zr", "Zr", "Zr", "Zr", "Ga", "Ga", "Zr", "Zr", "Zr", "Zr", "Ga", "Ga", "Zr", "Zr"], "cartesian_positions_angstrom": [[-3.39, 1.1, -12.943], [-2.668, 4.446, -12.943], [-5.135, -1.152, -12.544], [-7.945, -0.709, -11.216], [-0.708, 0.689, -10.788], [-2.856, -1.451, -10.741], [-5.732, -2.927, -10.498], [-2.531, 2.622, -10.162], [-5.435, 0.288, -10.012], [-6.342, 2.089, -9.47], [-1.277, 1.24, -8.872], [-8.798, -1.294, -8.863], [-3.85, 3.771, -8.867], [-6.274, -1.42, -8.82], [-3.81, -0.916, -8.824], [-6.262, -3.873, -8.775], [-3.875, 1.356, -8.781], [-3.822, -2.268, -8.184], [-1.27, -0.007, -8.048], [-8.804, -0.06, -8.028], [-6.276, -0.204, -8.013], [-8.771, -2.529, -8.007], [-6.297, -2.616, -7.982], [-3.83, 2.561, -7.977], [-3.76, 0.151, -7.942], [-5.026, -2.505, -7.158], [-7.53, -0.051, -7.144], [-5.084, 2.578, -7.156], [-2.52, 5.01, -7.122], [-7.544, -2.556, -7.091], [-2.501, 0.045, -7.092], [-5.046, 0.014, -7.084], [-2.518, 2.522, -7.101], [-7.522, 1.247, -6.272], [-5.075, 1.287, -6.241], [-7.553, -3.801, -6.219], [-2.534, -1.238, -6.228], [-7.549, -1.281, -6.218], [-5.027, -1.255, -6.22], [-2.517, 3.77, -6.226], [-2.511, 1.274, -6.212], [-6.28, -3.791, -5.354], [-3.784, 1.273, -5.341], [-6.301, 1.27, -5.347], [-3.781, 3.777, -5.342], [-6.292, -1.261, -5.334], [-3.781, -1.253, -5.335], [-8.811, -1.27, -5.335], [-1.259, 1.251, -5.327], [-6.288, -2.523, -4.456], [-8.802, -0.01, -4.454], [-3.786, 0.005, -4.448], [-6.294, 0.008, -4.453], [-3.783, 2.524, -4.449], [-3.78, -2.512, -4.446], [-1.26, -0.008, -4.443], [-8.807, -2.525, -4.444], [-2.518, 0.0, -3.561], [-2.518, 2.518, -3.561], [-10.071, 0.0, -3.561], [-7.553, -2.518, -3.561], [-7.553, 0.0, -3.561], [-5.036, -2.518, -3.561], [-5.036, 0.0, -3.561], [-5.036, 2.518, -3.561], [-2.518, 1.259, -2.67], [-2.518, 3.777, -2.67], [-7.553, -3.777, -2.67], [-7.553, -1.259, -2.67], [-7.553, 1.259, -2.67], [-5.036, -1.259, -2.67], [-5.036, 1.259, -2.67], [-2.518, -1.259, -2.67], [-3.777, 3.777, -1.78], [-1.259, 1.259, -1.78], [-8.812, -1.259, -1.78], [-6.294, -3.777, -1.78], [-6.294, -1.259, -1.78], [-6.294, 1.259, -1.78], [-3.777, -1.259, -1.78], [-3.777, 1.259, -1.78], [-1.259, 0.0, -0.89], [-1.259, 2.518, -0.89], [-8.812, 0.0, -0.89], [-6.294, -2.518, -0.89], [-6.294, 0.0, -0.89], [-6.294, 2.518, -0.89], [-3.777, 0.0, -0.89], [-3.777, 2.518, -0.89], [-2.518, 2.518, 0.0], [-10.071, 0.0, 0.0], [-7.553, -2.518, 0.0], [-7.553, 0.0, 0.0], [-5.036, -2.518, 0.0], [-5.036, 0.0, 0.0], [-5.036, 2.518, 0.0], [-2.518, 0.0, 0.0], [-2.518, 3.777, 0.89], [-7.553, -3.777, 0.89], [-7.553, -1.259, 0.89], [-7.553, 1.259, 0.89], [-5.036, -1.259, 0.89], [-5.036, 1.259, 0.89], [-2.518, -1.259, 0.89], [-2.518, 1.259, 0.89], [-1.259, 1.259, 1.78], [-8.812, -1.259, 1.78], [-6.294, -3.777, 1.78], [-6.294, -1.259, 1.78], [-6.294, 1.259, 1.78], [-3.777, -1.259, 1.78], [-3.777, 1.259, 1.78], [-3.777, 3.777, 1.78], [-8.812, -2.518, 2.67], [-8.812, 0.0, 2.67], [-6.294, -2.518, 2.67], [-6.294, 0.0, 2.67], [-6.294, 2.518, 2.67], [-3.777, 0.0, 2.67], [-3.777, 2.518, 2.67], [-1.259, 0.0, 2.67], [-10.071, 0.0, 3.561], [-7.553, -2.518, 3.561], [-7.553, 0.0, 3.561], [-5.036, -2.518, 3.561], [-5.036, 0.0, 3.561], [-5.036, 2.518, 3.561], [-2.518, 0.0, 3.561], [-2.518, 2.518, 3.561], [-5.034, -1.261, 4.447], [-7.564, -3.779, 4.439], [-2.524, 3.778, 4.446], [-2.517, -1.253, 4.445], [-7.552, -1.261, 4.453], [-7.548, 1.249, 4.459], [-5.033, 1.257, 4.454], [-2.523, 1.268, 4.465], [-8.814, -1.256, 5.334], [-3.782, 3.797, 5.335], [-6.311, -3.792, 5.321], [-3.788, -1.265, 5.33], [-1.261, 1.275, 5.343], [-6.277, -1.279, 5.344], [-6.255, 1.24, 5.359], [-3.805, 1.273, 5.373], [-6.287, 2.509, 6.204], [-6.31, -2.562, 6.199], [-8.809, -0.006, 6.197], [-1.269, 0.034, 6.21], [-8.808, -2.491, 6.231], [-3.8, 2.559, 6.25], [-6.249, -0.055, 6.264], [-3.788, -0.005, 6.262], [-5.059, -2.676, 7.06], [-7.502, -0.051, 7.084], [-2.52, 0.101, 7.09], [-0.03, 0.003, 7.102], [-5.049, 2.716, 7.12], [-2.527, 2.572, 7.13], [-7.542, -2.522, 7.157], [-4.99, -0.252, 7.29], [-2.552, 1.353, 7.879], [-7.454, 1.146, 7.897], [-2.542, -1.099, 7.92], [-5.004, -1.603, 7.931], [-2.53, 3.811, 7.943], [-7.483, -1.261, 7.974], [-7.533, -3.771, 7.979], [-4.98, 0.424, 8.582], [-5.898, 2.222, 9.109], [-8.837, -0.164, 9.283], [-3.059, 0.413, 9.603], [-5.955, -1.068, 9.85], [-8.056, -3.193, 9.923], [-3.459, 3.164, 10.465], [-3.649, -1.399, 11.645], [-8.675, -1.944, 12.085], [-5.412, -3.653, 12.08], [-4.479, 1.381, 12.408], [-1.067, 0.065, 12.479], [-6.096, -0.885, 12.789], [-8.698, -0.349, 14.3], [-3.657, -1.294, 14.46], [-2.781, 2.211, 14.769], [-7.006, -2.726, 14.854], [-6.132, 0.755, 15.145], [-1.092, -0.162, 15.325], [-3.688, 0.349, 16.815], [-8.728, -0.552, 17.159], [-5.317, -1.936, 17.244]]}, "structure_relaxed_in_r2scan": {"lattice_angstrom": [[-2.518, 5.035, 0.0], [-7.553, -5.035, 0.0], [-1.127, 2.178, 30.39]], "species": ["Zr", "Zr", "Ga", "Ga", "Ga", "Zr", "Zr", "Zr", "Zr", "N", "N", "N", "N", "N", "N", "N", "N", "C", "C", "C", "C", "C", "C", "C", "C", "C", "C", "C", "C", "C", "C", "C", "C", "C", "C", "C", "C", "C", "C", "C", "C", "C", "C", "C", "C", "C", "C", "C", "C", "C", "C", "C", "C", "C", "C", "C", "C", "C", "C", "C", "C", "C", "C", "C", "C", "C", "C", "C", "C", "C", "C", "C", "C", "C", "C", "C", "C", "C", "C", "C", "C", "C", "C", "C", "C", "C", "C", "C", "C", "C", "C", "C", "C", "C", "C", "C", "C", "C", "C", "C", "C", "C", "C", "C", "C", "C", "C", "C", "C", "C", "C", "C", "C", "C", "C", "C", "C", "C", "C", "C", "C", "C", "C", "C", "C", "C", "C", "C", "C", "C", "C", "C", "C", "C", "C", "C", "C", "C", "C", "C", "C", "C", "C", "C", "C", "C", "C", "C", "C", "C", "C", "C", "C", "C", "C", "C", "C", "C", "C", "C", "C", "N", "N", "N", "N", "N", "N", "N", "N", "Zr", "Zr", "Zr", "Zr", "Ga", "Ga", "Ga", "Zr", "Zr", "Zr", "Zr", "Ga", "Ga", "Zr", "Zr", "Zr", "Zr", "Ga", "Ga", "Zr", "Zr"], "cartesian_positions_angstrom": [[-3.471, 1.138, -12.965], [-2.7, 4.462, -12.922], [-5.101, -1.216, -12.564], [-7.954, -0.683, -11.27], [-0.594, 0.688, -10.724], [-2.836, -1.454, -10.776], [-5.729, -2.872, -10.466], [-2.52, 2.642, -10.16], [-5.392, 0.318, -10.026], [-6.319, 2.087, -9.485], [-1.294, 1.246, -8.867], [-8.814, -1.309, -8.839], [-3.833, 3.768, -8.857], [-6.274, -1.403, -8.839], [-3.795, -0.927, -8.838], [-6.264, -3.886, -8.79], [-3.862, 1.357, -8.786], [-3.809, -2.272, -8.192], [-1.279, -0.002, -8.036], [-8.803, -0.067, -8.023], [-6.262, -0.199, -8.024], [-8.79, -2.535, -7.996], [-6.3, -2.627, -8.0], [-3.834, 2.561, -7.971], [-3.751, 0.146, -7.953], [-5.017, -2.516, -7.173], [-7.517, -0.049, -7.153], [-5.088, 2.582, -7.149], [-2.52, 5.011, -7.126], [-7.546, -2.55, -7.107], [-2.506, 0.046, -7.089], [-5.038, 0.005, -7.096], [-2.528, 2.525, -7.093], [-7.525, 1.244, -6.277], [-5.082, 1.28, -6.252], [-7.553, -3.796, -6.237], [-2.537, -1.231, -6.224], [-7.548, -1.279, -6.231], [-5.024, -1.262, -6.23], [-2.521, 3.774, -6.224], [-2.504, 1.277, -6.207], [-6.284, -3.783, -5.36], [-3.79, 1.272, -5.351], [-6.305, 1.265, -5.348], [-3.782, 3.775, -5.336], [-6.291, -1.263, -5.342], [-3.783, -1.253, -5.331], [-8.808, -1.262, -5.337], [-1.25, 1.261, -5.324], [-6.288, -2.52, -4.458], [-8.804, -0.0, -4.457], [-3.784, 0.009, -4.452], [-6.294, 0.002, -4.455], [-3.782, 2.517, -4.451], [-3.778, -2.515, -4.45], [-1.262, -0.002, -4.448], [-8.809, -2.516, -4.445], [-2.518, 0.0, -3.561], [-2.518, 2.518, -3.561], [-10.071, 0.0, -3.561], [-7.553, -2.518, -3.561], [-7.553, 0.0, -3.561], [-5.036, -2.518, -3.561], [-5.036, 0.0, -3.561], [-5.036, 2.518, -3.561], [-2.518, 1.259, -2.67], [-2.518, 3.777, -2.67], [-7.553, -3.777, -2.67], [-7.553, -1.259, -2.67], [-7.553, 1.259, -2.67], [-5.036, -1.259, -2.67], [-5.036, 1.259, -2.67], [-2.518, -1.259, -2.67], [-3.777, 3.777, -1.78], [-1.259, 1.259, -1.78], [-8.812, -1.259, -1.78], [-6.294, -3.777, -1.78], [-6.294, -1.259, -1.78], [-6.294, 1.259, -1.78], [-3.777, -1.259, -1.78], [-3.777, 1.259, -1.78], [-1.259, 0.0, -0.89], [-1.259, 2.518, -0.89], [-8.812, 0.0, -0.89], [-6.294, -2.518, -0.89], [-6.294, 0.0, -0.89], [-6.294, 2.518, -0.89], [-3.777, 0.0, -0.89], [-3.777, 2.518, -0.89], [-2.518, 2.518, 0.0], [-10.071, 0.0, 0.0], [-7.553, -2.518, 0.0], [-7.553, 0.0, 0.0], [-5.036, -2.518, 0.0], [-5.036, 0.0, 0.0], [-5.036, 2.518, 0.0], [-2.518, 0.0, 0.0], [-2.518, 3.777, 0.89], [-7.553, -3.777, 0.89], [-7.553, -1.259, 0.89], [-7.553, 1.259, 0.89], [-5.036, -1.259, 0.89], [-5.036, 1.259, 0.89], [-2.518, -1.259, 0.89], [-2.518, 1.259, 0.89], [-1.259, 1.259, 1.78], [-8.812, -1.259, 1.78], [-6.294, -3.777, 1.78], [-6.294, -1.259, 1.78], [-6.294, 1.259, 1.78], [-3.777, -1.259, 1.78], [-3.777, 1.259, 1.78], [-3.777, 3.777, 1.78], [-8.812, -2.518, 2.67], [-8.812, 0.0, 2.67], [-6.294, -2.518, 2.67], [-6.294, 0.0, 2.67], [-6.294, 2.518, 2.67], [-3.777, 0.0, 2.67], [-3.777, 2.518, 2.67], [-1.259, 0.0, 2.67], [-10.071, 0.0, 3.561], [-7.553, -2.518, 3.561], [-7.553, 0.0, 3.561], [-5.036, -2.518, 3.561], [-5.036, 0.0, 3.561], [-5.036, 2.518, 3.561], [-2.518, 0.0, 3.561], [-2.518, 2.518, 3.561], [-5.039, -1.26, 4.443], [-7.555, -3.778, 4.441], [-2.52, 3.78, 4.447], [-2.527, -1.253, 4.447], [-7.542, -1.259, 4.45], [-7.537, 1.249, 4.453], [-5.034, 1.256, 4.456], [-2.531, 1.264, 4.465], [-8.806, -1.26, 5.334], [-3.785, 3.792, 5.335], [-6.297, -3.793, 5.318], [-3.793, -1.256, 5.338], [-1.261, 1.274, 5.34], [-6.277, -1.282, 5.348], [-6.254, 1.245, 5.364], [-3.811, 1.275, 5.38], [-6.289, 2.518, 6.209], [-6.309, -2.565, 6.204], [-8.804, -0.008, 6.2], [-1.264, 0.029, 6.213], [-8.808, -2.499, 6.234], [-3.809, 2.566, 6.262], [-6.241, -0.054, 6.267], [-3.795, 0.0, 6.277], [-5.059, -2.67, 7.061], [-7.5, -0.046, 7.081], [-2.512, 0.1, 7.106], [-0.022, 0.014, 7.106], [-5.062, 2.71, 7.133], [-2.524, 2.578, 7.133], [-7.536, -2.52, 7.149], [-4.998, -0.255, 7.302], [-2.545, 1.359, 7.897], [-7.466, 1.156, 7.897], [-2.532, -1.124, 7.948], [-5.015, -1.598, 7.948], [-2.516, 3.823, 7.945], [-7.497, -1.253, 7.968], [-7.522, -3.769, 7.978], [-5.006, 0.425, 8.593], [-5.934, 2.191, 9.135], [-8.819, -0.134, 9.276], [-3.076, 0.343, 9.574], [-5.976, -1.068, 9.887], [-8.219, -3.206, 9.827], [-3.375, 3.175, 10.413], [-3.702, -1.318, 11.672], [-8.615, -1.959, 12.032], [-5.331, -3.676, 12.077], [-4.521, 1.467, 12.328], [-1.044, 0.037, 12.404], [-6.063, -0.886, 12.806], [-8.793, -0.341, 14.248], [-3.668, -1.217, 14.461], [-2.862, 2.31, 14.662], [-7.068, -2.682, 14.838], [-6.266, 0.848, 15.043], [-1.138, -0.029, 15.258], [-3.87, 0.518, 16.701], [-8.897, -0.39, 17.107], [-5.427, -1.837, 17.182]]}}], "notes_on_the_results": {"notes": ["the search could add or remove atoms at the chemical potentials given, as if from a reservoir, and the interface energy includes what that gained; had the two crystals been their only source, with pure elements left over, the same cells would give 1.55 J/m², or less if those elements reacted in turn"]}, "run_times": ["structure search with the learned potential PET-MAD, 5 runs (190 to 234 atoms): 1,090 to 2,069 s each on 16 vCPUs (AMD EPYC, Intel Xeon).", "r²SCAN relaxation in our DFT code, 2 runs (190 to 210 atoms): 374 to 401 s each on 16 vCPUs (AMD EPYC, Intel Xeon).", "r²SCAN single point in our DFT code, 2 runs (190 to 210 atoms): 379 to 444 s each on 16 vCPUs (AMD EPYC)."]}